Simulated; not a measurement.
{"material": "amorphous Al₀.₇Mg₀.₃O₁.₃₅ on 4H-SiC", "family": "amorphous insulators on GaN and silicon carbide", "design": {"channel": "4H-SiC", "host": "Al", "guest": "Mg", "share": 0.3, "nitrogen": 0}, "what": "one periodic stack of amorphous Al₀.₇Mg₀.₃O₁.₃₅ and 4H-SiC(0001), with two interfaces", "formula": "Al34Mg15C120H24O78Si120", "method": "Quenched from the melt with the learned potential PET-MAD, and partly relaxed in r²SCAN with the channel's inner planes held. The barriers use this stack's line-up, HSE06 edges for the channel, and dielectric-dependent PBE0 edges for the vibrating glass. The channel is two mirrored halves, whose backs are capped with hydrogen and face each other across a gap.", "check_against_measurements": {"summary": "Barriers for holes were compared with 18 photoemission values from three groups, mostly of simple oxides on GaN. A change of insulator within one group's values was 0.63 eV off, against 1.03 eV for predicting no change, but among the metal oxides alone it was hardly better than predicting no change. Barriers for electrons failed the same check (1.6 eV off, no better than no change), and oxynitrides, the interface's own dipole and the other properties are unchecked.", "properties": {"barrier for holes": {"bar": "missed, with an error in a change of 0.63 eV, where 0.5 was allowed and predicting no change gives 1.03", "least_change_taken_as_resolved": "0.65 eV"}}, "failed": {"barrier for electrons": "an error in a change of 1.63 eV, against a bar of 0.50 and 1.60 for predicting no change"}}, "caveats": ["The hybrid's gaps of these glasses can miss those of real films by about 2 eV either way. Silica's is 9.9 eV against a measured 8.9 (Afanas'ev and Stesmans, 2000), and MgO's barriers on GaN are 2.3 eV for holes and 0.1 for electrons, against a measured 1.2 and 2.8 (Supardan and colleagues, 2019)."], "caution": "Some of these results are doubtful; see the notes after them.", "against_photoemission": "This very pair wasn't compared. In the check's Al₂O₃ on 4H-SiC, the insulator's conduction edge over the channel's valence edge is 0.82 eV below one group's measured value, and the barrier for holes is 0.71 eV above one group's measured value. This design may miss by another amount.", "quench_ps": 14.1, "barriers_ev": {"electrons": 1.155, "holes": 2.663}, "r2scan_gap_at_one_k_point_ev": 2.632, "largest_force_left_ev_angstrom": 0.081, "structure_from_learned_potential": {"lattice_angstrom": [[9.228, 5.328, 0.0], [-9.228, 5.328, 0.0], [0.0, 0.0, 44.752]], "sites_fractional": [["Si", 0.9974, 0.5047, 0.6125], ["Si", 0.1705, 0.8361, 0.611], ["Si", 0.0016, 0.003, 0.6133], ["Si", 0.1626, 0.3362, 0.6137], ["Si", 0.3332, 0.6686, 0.6122], ["Si", 0.3321, 0.1685, 0.6128], ["Si", 0.4954, 0.4971, 0.6136], ["Si", 0.6659, 0.8337, 0.6121], ["Si", 0.502, 0.0004, 0.6119], ["Si", 0.6701, 0.3347, 0.6128], ["Si", 0.8358, 0.6704, 0.6129], ["Si", 0.8301, 0.1671, 0.6127], ["C", 0.1667, 0.6674, 0.5982], ["C", 0.336, 0.004, 0.5985], ["C", 0.1663, 0.1703, 0.599], ["C", 0.3316, 0.5008, 0.5991], ["C", 0.4995, 0.833, 0.5978], ["C", 0.5004, 0.334, 0.5996], ["C", 0.6648, 0.665, 0.5997], ["C", 0.8339, 0.0013, 0.599], ["C", 0.666, 0.1666, 0.598], ["C", 0.8333, 0.5037, 0.5982], ["C", 0.0025, 0.837, 0.5985], ["C", 0.9967, 0.3358, 0.5992], ["Si", 0.1664, 0.6664, 0.5559], ["Si", 0.334, 0.0011, 0.556], ["Si", 0.1664, 0.1673, 0.5565], ["Si", 0.333, 0.5, 0.5564], ["Si", 0.4999, 0.8331, 0.5558], ["Si", 0.5, 0.3335, 0.5566], ["Si", 0.666, 0.6659, 0.5566], ["Si", 0.8336, 0.0004, 0.5564], ["Si", 0.6666, 0.1665, 0.556], ["Si", 0.8334, 0.5007, 0.5561], ["Si", 0.0004, 0.8341, 0.5562], ["Si", 0.9992, 0.3337, 0.5565], ["C", 0.1667, 0.5, 0.5421], ["C", 0.3333, 0.8333, 0.5421], ["C", 0.1667, 1.0, 0.5421], ["C", 0.3333, 0.3333, 0.5421], ["C", 0.5, 0.6667, 0.5421], ["C", 0.5, 0.1667, 0.5421], ["C", 0.6667, 0.5, 0.5421], ["C", 0.8333, 0.8333, 0.5421], ["C", 0.6667, 1.0, 0.5421], ["C", 0.8333, 0.3333, 0.5421], ["C", 0.0, 0.6667, 0.5421], ["C", 0.0, 0.1667, 0.5421], ["Si", 0.1667, 0.5, 0.4998], ["Si", 0.3333, 0.8333, 0.4998], ["Si", 0.1667, 1.0, 0.4998], ["Si", 0.3333, 0.3333, 0.4998], ["Si", 0.5, 0.6667, 0.4998], ["Si", 0.5, 0.1667, 0.4998], ["Si", 0.6667, 0.5, 0.4998], ["Si", 0.8333, 0.8333, 0.4998], ["Si", 0.6667, 1.0, 0.4998], ["Si", 0.8333, 0.3333, 0.4998], ["Si", 0.0, 0.6667, 0.4998], ["Si", 0.0, 0.1667, 0.4998], ["C", 0.1667, 0.6667, 0.4857], ["C", 0.3333, 0.0, 0.4857], ["C", 0.1667, 0.1667, 0.4857], ["C", 0.3333, 0.5, 0.4857], ["C", 0.5, 0.8333, 0.4857], ["C", 0.5, 0.3333, 0.4857], ["C", 0.6667, 0.6667, 0.4857], ["C", 0.8333, 0.0, 0.4857], ["C", 0.6667, 0.1667, 0.4857], ["C", 0.8333, 0.5, 0.4857], ["C", 0.0, 0.8333, 0.4857], ["C", 0.0, 0.3333, 0.4857], ["Si", 0.1667, 0.6667, 0.4436], ["Si", 0.3333, 0.0, 0.4436], ["Si", 0.1667, 0.1667, 0.4436], ["Si", 0.3333, 0.5, 0.4436], ["Si", 0.5, 0.8333, 0.4436], ["Si", 0.5, 0.3333, 0.4436], ["Si", 0.6667, 0.6667, 0.4436], ["Si", 0.8333, 0.0, 0.4436], ["Si", 0.6667, 0.1667, 0.4436], ["Si", 0.8333, 0.5, 0.4436], ["Si", 0.0, 0.8333, 0.4436], ["Si", 0.0, 0.3333, 0.4436], ["C", 1.0, 0.5, 0.4296], ["C", 0.1667, 0.8333, 0.4296], ["C", 0.0, 0.0, 0.4296], ["C", 0.1667, 0.3333, 0.4296], ["C", 0.3333, 0.6667, 0.4296], ["C", 0.3333, 0.1667, 0.4296], ["C", 0.5, 0.5, 0.4296], ["C", 0.6667, 0.8333, 0.4296], ["C", 0.5, 1.0, 0.4296], ["C", 0.6667, 0.3333, 0.4296], ["C", 0.8333, 0.6667, 0.4296], ["C", 0.8333, 0.1667, 0.4296], ["Si", 1.0, 0.5, 0.3873], ["Si", 0.1667, 0.8333, 0.3873], ["Si", 0.0, 0.0, 0.3873], ["Si", 0.1667, 0.3333, 0.3873], ["Si", 0.3333, 0.6667, 0.3873], ["Si", 0.3333, 0.1667, 0.3873], ["Si", 0.5, 0.5, 0.3873], ["Si", 0.6667, 0.8333, 0.3873], ["Si", 0.5, 1.0, 0.3873], ["Si", 0.6667, 0.3333, 0.3873], ["Si", 0.8333, 0.6667, 0.3873], ["Si", 0.8333, 0.1667, 0.3873], ["C", 0.1667, 0.6667, 0.3732], ["C", 0.3333, 0.0, 0.3732], ["C", 0.1667, 0.1667, 0.3732], ["C", 0.3333, 0.5, 0.3732], ["C", 0.5, 0.8333, 0.3732], ["C", 0.5, 0.3333, 0.3732], ["C", 0.6667, 0.6667, 0.3732], ["C", 0.8333, 0.0, 0.3732], ["C", 0.6667, 0.1667, 0.3732], ["C", 0.8333, 0.5, 0.3732], ["C", 0.0, 0.8333, 0.3732], ["C", 0.0, 0.3333, 0.3732], ["H", 0.1667, 0.6667, 0.3493], ["H", 0.3333, 0.0, 0.3493], ["H", 0.1667, 0.1667, 0.3493], ["H", 0.3333, 0.5, 0.3493], ["H", 0.5, 0.8333, 0.3493], ["H", 0.5, 0.3333, 0.3493], ["H", 0.6667, 0.6667, 0.3493], ["H", 0.8333, 0.0, 0.3493], ["H", 0.6667, 0.1667, 0.3493], ["H", 0.8333, 0.5, 0.3493], ["H", 0.0, 0.8333, 0.3493], ["H", 0.0, 0.3333, 0.3493], ["Si", 0.0004, 0.5085, 0.0009], ["Si", 0.165, 0.8357, 0.0012], ["Si", 0.0057, 0.005, 0.9981], ["Si", 0.1687, 0.34, 0.0005], ["Si", 0.3288, 0.669, 0.9994], ["Si", 0.3355, 0.1782, 0.9983], ["Si", 0.4966, 0.501, 0.0023], ["Si", 0.6713, 0.8405, 0.9996], ["Si", 0.4957, 0.0015, 0.9982], ["Si", 0.6691, 0.3337, 0.9998], ["Si", 0.8325, 0.665, 0.0021], ["Si", 0.8437, 0.175, 0.0002], ["C", 0.1669, 0.6708, 0.0153], ["C", 0.334, 0.0074, 0.013], ["C", 0.1682, 0.1716, 0.0136], ["C", 0.3332, 0.5045, 0.0146], ["C", 0.5005, 0.8368, 0.0121], ["C", 0.5035, 0.3368, 0.0139], ["C", 0.6664, 0.6702, 0.014], ["C", 0.838, 0.0046, 0.0131], ["C", 0.6677, 0.1657, 0.0124], ["C", 0.831, 0.4996, 0.0153], ["C", 0.9976, 0.835, 0.0137], ["C", 0.0039, 0.3416, 0.0143], ["Si", 0.1668, 0.6671, 0.0567], ["Si", 0.3338, 0.0018, 0.0558], ["Si", 0.1669, 0.1671, 0.0559], ["Si", 0.3328, 0.5007, 0.0567], ["Si", 0.5, 0.8342, 0.0556], ["Si", 0.5005, 0.3334, 0.0564], ["Si", 0.6666, 0.6675, 0.0566], ["Si", 0.8344, 0.0008, 0.0559], ["Si", 0.6665, 0.166, 0.0557], ["Si", 0.8328, 0.4997, 0.057], ["Si", 0.9996, 0.8339, 0.0563], ["Si", 0.0009, 0.3348, 0.0565], ["C", 0.1667, 0.5, 0.0702], ["C", 0.3333, 0.8333, 0.0702], ["C", 0.1667, 1.0, 0.0702], ["C", 0.3333, 0.3333, 0.0702], ["C", 0.5, 0.6667, 0.0702], ["C", 0.5, 0.1667, 0.0702], ["C", 0.6667, 0.5, 0.0702], ["C", 0.8333, 0.8333, 0.0702], ["C", 0.6667, 1.0, 0.0702], ["C", 0.8333, 0.3333, 0.0702], ["C", 0.0, 0.6667, 0.0702], ["C", 0.0, 0.1667, 0.0702], ["Si", 0.1667, 0.5, 0.1125], ["Si", 0.3333, 0.8333, 0.1125], ["Si", 0.1667, 1.0, 0.1125], ["Si", 0.3333, 0.3333, 0.1125], ["Si", 0.5, 0.6667, 0.1125], ["Si", 0.5, 0.1667, 0.1125], ["Si", 0.6667, 0.5, 0.1125], ["Si", 0.8333, 0.8333, 0.1125], ["Si", 0.6667, 1.0, 0.1125], ["Si", 0.8333, 0.3333, 0.1125], ["Si", 0.0, 0.6667, 0.1125], ["Si", 0.0, 0.1667, 0.1125], ["C", 0.1667, 0.6667, 0.1266], ["C", 0.3333, 0.0, 0.1266], ["C", 0.1667, 0.1667, 0.1266], ["C", 0.3333, 0.5, 0.1266], ["C", 0.5, 0.8333, 0.1266], ["C", 0.5, 0.3333, 0.1266], ["C", 0.6667, 0.6667, 0.1266], ["C", 0.8333, 0.0, 0.1266], ["C", 0.6667, 0.1667, 0.1266], ["C", 0.8333, 0.5, 0.1266], ["C", 0.0, 0.8333, 0.1266], ["C", 0.0, 0.3333, 0.1266], ["Si", 0.1667, 0.6667, 0.1688], ["Si", 0.3333, 0.0, 0.1688], ["Si", 0.1667, 0.1667, 0.1688], ["Si", 0.3333, 0.5, 0.1688], ["Si", 0.5, 0.8333, 0.1688], ["Si", 0.5, 0.3333, 0.1688], ["Si", 0.6667, 0.6667, 0.1688], ["Si", 0.8333, 0.0, 0.1688], ["Si", 0.6667, 0.1667, 0.1688], ["Si", 0.8333, 0.5, 0.1688], ["Si", 0.0, 0.8333, 0.1688], ["Si", 0.0, 0.3333, 0.1688], ["C", 1.0, 0.5, 0.1827], ["C", 0.1667, 0.8333, 0.1827], ["C", 0.0, 0.0, 0.1827], ["C", 0.1667, 0.3333, 0.1827], ["C", 0.3333, 0.6667, 0.1827], ["C", 0.3333, 0.1667, 0.1827], ["C", 0.5, 0.5, 0.1827], ["C", 0.6667, 0.8333, 0.1827], ["C", 0.5, 1.0, 0.1827], ["C", 0.6667, 0.3333, 0.1827], ["C", 0.8333, 0.6667, 0.1827], ["C", 0.8333, 0.1667, 0.1827], ["Si", 1.0, 0.5, 0.225], ["Si", 0.1667, 0.8333, 0.225], ["Si", 0.0, 0.0, 0.225], ["Si", 0.1667, 0.3333, 0.225], ["Si", 0.3333, 0.6667, 0.225], ["Si", 0.3333, 0.1667, 0.225], ["Si", 0.5, 0.5, 0.225], ["Si", 0.6667, 0.8333, 0.225], ["Si", 0.5, 1.0, 0.225], ["Si", 0.6667, 0.3333, 0.225], ["Si", 0.8333, 0.6667, 0.225], ["Si", 0.8333, 0.1667, 0.225], ["C", 0.1667, 0.6667, 0.2391], ["C", 0.3333, 0.0, 0.2391], ["C", 0.1667, 0.1667, 0.2391], ["C", 0.3333, 0.5, 0.2391], ["C", 0.5, 0.8333, 0.2391], ["C", 0.5, 0.3333, 0.2391], ["C", 0.6667, 0.6667, 0.2391], ["C", 0.8333, 0.0, 0.2391], ["C", 0.6667, 0.1667, 0.2391], ["C", 0.8333, 0.5, 0.2391], ["C", 0.0, 0.8333, 0.2391], ["C", 0.0, 0.3333, 0.2391], ["H", 0.1667, 0.6667, 0.263], ["H", 0.3333, 0.0, 0.263], ["H", 0.1667, 0.1667, 0.263], ["H", 0.3333, 0.5, 0.263], ["H", 0.5, 0.8333, 0.263], ["H", 0.5, 0.3333, 0.263], ["H", 0.6667, 0.6667, 0.263], ["H", 0.8333, 0.0, 0.263], ["H", 0.6667, 0.1667, 0.263], ["H", 0.8333, 0.5, 0.263], ["H", 0.0, 0.8333, 0.263], ["H", 0.0, 0.3333, 0.263], ["O", 0.1894, 0.8407, 0.6477], ["O", 0.5076, 0.8478, 0.6942], ["O", 0.054, 0.4282, 0.9196], ["O", 0.9647, 0.9205, 0.9055], ["O", 0.561, 0.736, 0.7601], ["Mg", 0.7716, 0.3433, 0.875], ["Mg", 0.407, 0.806, 0.8309], ["Al", 0.6243, 0.4967, 0.8917], ["O", 0.9664, 0.3391, 0.6957], ["O", 0.6874, 0.3349, 0.6483], ["O", 0.8693, 0.1294, 0.9101], ["O", 0.6042, 0.1587, 0.9054], ["Al", 0.6401, 0.6703, 0.8364], ["Al", 0.2418, 0.8024, 0.8759], ["O", 0.3462, 0.8097, 0.745], ["Mg", 0.0056, 0.5258, 0.7814], ["O", 0.6688, 0.16, 0.6948], ["Al", 0.1848, 0.3834, 0.7832], ["O", 0.7689, 0.046, 0.7928], ["O", 0.642, 0.4827, 0.7485], ["O", 0.3512, 0.54, 0.9159], ["O", 0.0867, 0.8044, 0.8647], ["O", 0.2399, 0.2828, 0.7009], ["Mg", 0.2984, 0.353, 0.875], ["O", 0.9987, 0.8223, 0.6934], ["O", 0.3565, 0.4345, 0.7645], ["O", 0.3105, 0.6699, 0.9636], ["O", 0.3474, 0.2148, 0.9622], ["O", 0.4175, 0.9379, 0.8635], ["O", 0.4943, 0.5064, 0.9648], ["Al", 0.9299, 0.067, 0.7764], ["Al", 0.1096, 0.4871, 0.8445], ["Al", 0.2699, 0.4126, 0.7279], ["Al", 0.6554, 0.3257, 0.7631], ["O", 0.5862, 0.5351, 0.8073], ["Al", 0.8385, 0.8283, 0.6795], ["Mg", 0.9359, 0.644, 0.8387], ["O", 0.8057, 0.6371, 0.9644], ["Al", 0.5332, 0.36, 0.8259], ["O", 0.681, 0.6665, 0.6963], ["O", 0.2568, 0.7522, 0.9135], ["Al", 0.8081, 0.329, 0.6753], ["O", 0.8675, 0.1898, 0.964], ["Al", 0.334, 0.3679, 0.9389], ["Mg", 0.7894, 0.9218, 0.9188], ["O", 0.8318, 0.4991, 0.6957], ["Al", 0.1184, 0.0372, 0.9276], ["O", 0.0414, 0.0533, 0.8499], ["Al", 0.0564, 0.862, 0.7831], ["O", 0.1693, 0.2243, 0.9177], ["O", 0.734, 0.1409, 0.8554], ["Mg", 0.6669, 0.1336, 0.8137], ["Al", 0.4528, 0.7492, 0.7289], ["O", 0.1536, 0.3417, 0.6501], ["Al", 0.5898, 0.0233, 0.8801], ["O", 0.1644, 0.6954, 0.694], ["Al", 0.9786, 0.8849, 0.8677], ["Mg", 0.165, 0.9864, 0.6721], ["O", 0.4912, 0.9451, 0.7978], ["Al", 0.2207, 0.8308, 0.7226], ["O", 0.6387, 0.4107, 0.8584], ["O", 0.1241, 0.3466, 0.8598], ["O", 0.4722, 0.4835, 0.6509], ["O", 0.4555, 0.3637, 0.9093], ["Al", 0.0192, 0.2599, 0.9328], ["O", 0.8164, 0.7395, 0.8508], ["O", 0.0083, 0.0064, 0.6502], ["Al", 0.9378, 0.3018, 0.7346], ["Al", 0.5066, 0.1521, 0.7073], ["O", 0.9948, 0.5172, 0.6499], ["Al", 0.1794, 0.129, 0.8217], ["O", 0.6627, 0.8325, 0.6487], ["O", 0.6576, 0.6651, 0.9139], ["O", 0.5189, 0.5747, 0.8668], ["O", 0.8195, 0.9803, 0.6909], ["O", 0.2122, 0.0027, 0.8034], ["Al", 0.6571, 0.656, 0.9522], ["O", 0.1429, 0.4911, 0.8049], ["O", 0.3685, 0.5778, 0.7096], ["Al", 0.5079, 0.6773, 0.8971], ["O", 0.5748, 0.7782, 0.8226], ["Al", 0.3779, 0.3222, 0.6738], ["O", 0.5969, 0.8693, 0.8965], ["O", 0.6847, 0.8283, 0.9623], ["O", 0.0187, 0.0127, 0.9618], ["O", 0.5026, 0.9825, 0.6486], ["O", 0.1019, 0.2026, 0.795], ["Mg", 0.4604, 0.1947, 0.9255], ["Al", 0.8322, 0.4961, 0.9454], ["Mg", 0.3624, 0.9906, 0.7732], ["O", 0.3219, 0.1689, 0.6502], ["O", 0.9938, 0.6849, 0.7969], ["O", 0.519, 0.3271, 0.6971], ["O", 0.9857, 0.5245, 0.9652], ["Al", 0.3463, 0.841, 0.6698], ["O", 0.9325, 0.1438, 0.7426], ["Al", 0.6734, 0.0, 0.6754], ["O", 0.179, 0.3526, 0.9637], ["Mg", 0.7003, 0.1483, 0.9402], ["Mg", 0.9933, 0.1704, 0.6771], ["O", 0.8406, 0.3653, 0.7579], ["Mg", 0.1529, 0.508, 0.6747], ["Al", 0.9794, 0.6589, 0.6757], ["O", 0.1609, 0.8926, 0.751], ["O", 0.6841, 0.3317, 0.9624], ["O", 0.1241, 0.4189, 0.7478], ["Al", 0.5485, 0.5587, 0.7692], ["O", 0.9192, 0.9027, 0.7818], ["O", 0.8203, 0.1642, 0.6498], ["Al", 0.6118, 0.8773, 0.789], ["O", 0.6104, 0.2835, 0.8016], ["O", 0.347, 0.2753, 0.8358], ["Al", 0.3022, 0.8901, 0.9406], ["O", 0.3371, 0.9837, 0.697], ["Mg", 0.5141, 0.6673, 0.6739], ["Al", 0.6755, 0.5054, 0.7072], ["O", 0.1618, 0.8356, 0.9655], ["O", 0.2714, 0.0142, 0.9195], ["O", 0.3318, 0.6753, 0.6499], ["O", 0.7727, 0.483, 0.909], ["O", 0.937, 0.4671, 0.8484], ["O", 0.4835, 0.0016, 0.9603], ["O", 0.515, 0.1644, 0.7467], ["Al", 0.215, 0.5794, 0.93], ["O", 0.2469, 0.6629, 0.8548], ["Mg", 0.9422, 0.1654, 0.8664], ["O", 0.8536, 0.687, 0.6493]]}, "structure_after_r2scan": {"lattice_angstrom": [[9.228, 5.328, 0.0], [-9.228, 5.328, 0.0], [0.0, 0.0, 44.752]], "sites_fractional": [["Si", 0.997, 0.5019, 0.6123], ["Si", 0.1698, 0.8333, 0.6111], ["Si", 0.0023, 0.001, 0.6131], ["Si", 0.1623, 0.3335, 0.6134], ["Si", 0.3326, 0.6659, 0.6119], ["Si", 0.3317, 0.1656, 0.6125], ["Si", 0.4948, 0.4938, 0.6134], ["Si", 0.6645, 0.8309, 0.6119], ["Si", 0.5013, 0.9974, 0.6119], ["Si", 0.67, 0.3319, 0.6128], ["Si", 0.8352, 0.6679, 0.6129], ["Si", 0.8295, 0.1644, 0.6125], ["C", 0.1661, 0.6651, 0.598], ["C", 0.3353, 0.0012, 0.5984], ["C", 0.1665, 0.1684, 0.5987], ["C", 0.3315, 0.4985, 0.5989], ["C", 0.4988, 0.8309, 0.5975], ["C", 0.5003, 0.3313, 0.5995], ["C", 0.6643, 0.6626, 0.5997], ["C", 0.8335, 0.9988, 0.599], ["C", 0.6652, 0.164, 0.5979], ["C", 0.8327, 0.5014, 0.5981], ["C", 0.0019, 0.8344, 0.5985], ["C", 0.9963, 0.3332, 0.599], ["Si", 0.1663, 0.6661, 0.556], ["Si", 0.334, 0.0008, 0.5561], ["Si", 0.1664, 0.1671, 0.5564], ["Si", 0.333, 0.4998, 0.5565], ["Si", 0.4998, 0.8328, 0.5558], ["Si", 0.5001, 0.3331, 0.5566], ["Si", 0.6659, 0.6654, 0.5567], ["Si", 0.8335, 0.0, 0.5565], ["Si", 0.6663, 0.166, 0.5561], ["Si", 0.8333, 0.5004, 0.5562], ["Si", 0.0004, 0.8337, 0.5563], ["Si", 0.9991, 0.3333, 0.5565], ["C", 0.1667, 0.5, 0.5421], ["C", 0.3333, 0.8333, 0.5421], ["C", 0.1667, 1.0, 0.5421], ["C", 0.3333, 0.3333, 0.5421], ["C", 0.5, 0.6667, 0.5421], ["C", 0.5, 0.1667, 0.5421], ["C", 0.6667, 0.5, 0.5421], ["C", 0.8333, 0.8333, 0.5421], ["C", 0.6667, 1.0, 0.5421], ["C", 0.8333, 0.3333, 0.5421], ["C", 0.0, 0.6667, 0.5421], ["C", 0.0, 0.1667, 0.5421], ["Si", 0.1667, 0.5, 0.4998], ["Si", 0.3333, 0.8333, 0.4998], ["Si", 0.1667, 1.0, 0.4998], ["Si", 0.3333, 0.3333, 0.4998], ["Si", 0.5, 0.6667, 0.4998], ["Si", 0.5, 0.1667, 0.4998], ["Si", 0.6667, 0.5, 0.4998], ["Si", 0.8333, 0.8333, 0.4998], ["Si", 0.6667, 1.0, 0.4998], ["Si", 0.8333, 0.3333, 0.4998], ["Si", 0.0, 0.6667, 0.4998], ["Si", 0.0, 0.1667, 0.4998], ["C", 0.1667, 0.6667, 0.4857], ["C", 0.3333, 0.0, 0.4857], ["C", 0.1667, 0.1667, 0.4857], ["C", 0.3333, 0.5, 0.4857], ["C", 0.5, 0.8333, 0.4857], ["C", 0.5, 0.3333, 0.4857], ["C", 0.6667, 0.6667, 0.4857], ["C", 0.8333, 0.0, 0.4857], ["C", 0.6667, 0.1667, 0.4857], ["C", 0.8333, 0.5, 0.4857], ["C", 0.0, 0.8333, 0.4857], ["C", 0.0, 0.3333, 0.4857], ["Si", 0.1667, 0.6667, 0.4436], ["Si", 0.3333, 0.0, 0.4436], ["Si", 0.1667, 0.1667, 0.4436], ["Si", 0.3333, 0.5, 0.4436], ["Si", 0.5, 0.8333, 0.4436], ["Si", 0.5, 0.3333, 0.4436], ["Si", 0.6667, 0.6667, 0.4436], ["Si", 0.8333, 0.0, 0.4436], ["Si", 0.6667, 0.1667, 0.4436], ["Si", 0.8333, 0.5, 0.4436], ["Si", 0.0, 0.8333, 0.4436], ["Si", 0.0, 0.3333, 0.4436], ["C", 1.0, 0.5, 0.4296], ["C", 0.1667, 0.8333, 0.4296], ["C", 0.0, 0.0, 0.4296], ["C", 0.1667, 0.3333, 0.4296], ["C", 0.3333, 0.6667, 0.4296], ["C", 0.3333, 0.1667, 0.4296], ["C", 0.5, 0.5, 0.4296], ["C", 0.6667, 0.8333, 0.4296], ["C", 0.5, 1.0, 0.4296], ["C", 0.6667, 0.3333, 0.4296], ["C", 0.8333, 0.6667, 0.4296], ["C", 0.8333, 0.1667, 0.4296], ["Si", 1.0, 0.5, 0.3873], ["Si", 0.1667, 0.8333, 0.3873], ["Si", 0.0, 0.0, 0.3873], ["Si", 0.1667, 0.3333, 0.3873], ["Si", 0.3333, 0.6667, 0.3873], ["Si", 0.3333, 0.1667, 0.3873], ["Si", 0.5, 0.5, 0.3873], ["Si", 0.6667, 0.8333, 0.3873], ["Si", 0.5, 1.0, 0.3873], ["Si", 0.6667, 0.3333, 0.3873], ["Si", 0.8333, 0.6667, 0.3873], ["Si", 0.8333, 0.1667, 0.3873], ["C", 0.1667, 0.6667, 0.3732], ["C", 0.3333, 0.0, 0.3732], ["C", 0.1667, 0.1667, 0.3732], ["C", 0.3333, 0.5, 0.3732], ["C", 0.5, 0.8333, 0.3732], ["C", 0.5, 0.3333, 0.3732], ["C", 0.6667, 0.6667, 0.3732], ["C", 0.8333, 0.0, 0.3732], ["C", 0.6667, 0.1667, 0.3732], ["C", 0.8333, 0.5, 0.3732], ["C", 0.0, 0.8333, 0.3732], ["C", 0.0, 0.3333, 0.3732], ["H", 0.1667, 0.6667, 0.3493], ["H", 0.3333, 0.0, 0.3493], ["H", 0.1667, 0.1667, 0.3493], ["H", 0.3333, 0.5, 0.3493], ["H", 0.5, 0.8333, 0.3493], ["H", 0.5, 0.3333, 0.3493], ["H", 0.6667, 0.6667, 0.3493], ["H", 0.8333, 0.0, 0.3493], ["H", 0.6667, 0.1667, 0.3493], ["H", 0.8333, 0.5, 0.3493], ["H", 0.0, 0.8333, 0.3493], ["H", 0.0, 0.3333, 0.3493], ["Si", 0.0, 0.5053, 0.0007], ["Si", 0.1645, 0.8326, 0.0008], ["Si", 0.0047, 0.0019, 0.9979], ["Si", 0.1679, 0.3364, 0.0003], ["Si", 0.328, 0.6656, 0.9994], ["Si", 0.3347, 0.1743, 0.9985], ["Si", 0.4955, 0.4973, 0.0022], ["Si", 0.6704, 0.8368, 0.9994], ["Si", 0.495, 0.9982, 0.9981], ["Si", 0.6682, 0.3304, 0.9998], ["Si", 0.8323, 0.662, 0.0018], ["Si", 0.8429, 0.1719, 0.0001], ["C", 0.1664, 0.6682, 0.0152], ["C", 0.3332, 0.0041, 0.013], ["C", 0.1673, 0.1685, 0.0136], ["C", 0.3325, 0.5014, 0.0146], ["C", 0.5001, 0.8337, 0.012], ["C", 0.5028, 0.3339, 0.014], ["C", 0.6658, 0.667, 0.0138], ["C", 0.837, 0.0015, 0.013], ["C", 0.667, 0.1629, 0.0124], ["C", 0.8308, 0.497, 0.0152], ["C", 0.9973, 0.8323, 0.0136], ["C", 0.0034, 0.3387, 0.0143], ["Si", 0.1665, 0.6666, 0.0565], ["Si", 0.3336, 0.0013, 0.0556], ["Si", 0.1666, 0.1667, 0.0558], ["Si", 0.3326, 0.5003, 0.0565], ["Si", 0.4999, 0.8337, 0.0554], ["Si", 0.5005, 0.333, 0.0563], ["Si", 0.6664, 0.6669, 0.0564], ["Si", 0.8342, 0.0003, 0.0557], ["Si", 0.6663, 0.1655, 0.0556], ["Si", 0.8327, 0.4993, 0.0568], ["Si", 0.9994, 0.8334, 0.056], ["Si", 0.001, 0.3346, 0.0563], ["C", 0.1667, 0.5, 0.0702], ["C", 0.3333, 0.8333, 0.0702], ["C", 0.1667, 1.0, 0.0702], ["C", 0.3333, 0.3333, 0.0702], ["C", 0.5, 0.6667, 0.0702], ["C", 0.5, 0.1667, 0.0702], ["C", 0.6667, 0.5, 0.0702], ["C", 0.8333, 0.8333, 0.0702], ["C", 0.6667, 1.0, 0.0702], ["C", 0.8333, 0.3333, 0.0702], ["C", 0.0, 0.6667, 0.0702], ["C", 0.0, 0.1667, 0.0702], ["Si", 0.1667, 0.5, 0.1125], ["Si", 0.3333, 0.8333, 0.1125], ["Si", 0.1667, 1.0, 0.1125], ["Si", 0.3333, 0.3333, 0.1125], ["Si", 0.5, 0.6667, 0.1125], ["Si", 0.5, 0.1667, 0.1125], ["Si", 0.6667, 0.5, 0.1125], ["Si", 0.8333, 0.8333, 0.1125], ["Si", 0.6667, 1.0, 0.1125], ["Si", 0.8333, 0.3333, 0.1125], ["Si", 0.0, 0.6667, 0.1125], ["Si", 0.0, 0.1667, 0.1125], ["C", 0.1667, 0.6667, 0.1266], ["C", 0.3333, 0.0, 0.1266], ["C", 0.1667, 0.1667, 0.1266], ["C", 0.3333, 0.5, 0.1266], ["C", 0.5, 0.8333, 0.1266], ["C", 0.5, 0.3333, 0.1266], ["C", 0.6667, 0.6667, 0.1266], ["C", 0.8333, 0.0, 0.1266], ["C", 0.6667, 0.1667, 0.1266], ["C", 0.8333, 0.5, 0.1266], ["C", 0.0, 0.8333, 0.1266], ["C", 0.0, 0.3333, 0.1266], ["Si", 0.1667, 0.6667, 0.1688], ["Si", 0.3333, 0.0, 0.1688], ["Si", 0.1667, 0.1667, 0.1688], ["Si", 0.3333, 0.5, 0.1688], ["Si", 0.5, 0.8333, 0.1688], ["Si", 0.5, 0.3333, 0.1688], ["Si", 0.6667, 0.6667, 0.1688], ["Si", 0.8333, 0.0, 0.1688], ["Si", 0.6667, 0.1667, 0.1688], ["Si", 0.8333, 0.5, 0.1688], ["Si", 0.0, 0.8333, 0.1688], ["Si", 0.0, 0.3333, 0.1688], ["C", 1.0, 0.5, 0.1827], ["C", 0.1667, 0.8333, 0.1827], ["C", 0.0, 0.0, 0.1827], ["C", 0.1667, 0.3333, 0.1827], ["C", 0.3333, 0.6667, 0.1827], ["C", 0.3333, 0.1667, 0.1827], ["C", 0.5, 0.5, 0.1827], ["C", 0.6667, 0.8333, 0.1827], ["C", 0.5, 1.0, 0.1827], ["C", 0.6667, 0.3333, 0.1827], ["C", 0.8333, 0.6667, 0.1827], ["C", 0.8333, 0.1667, 0.1827], ["Si", 1.0, 0.5, 0.225], ["Si", 0.1667, 0.8333, 0.225], ["Si", 0.0, 0.0, 0.225], ["Si", 0.1667, 0.3333, 0.225], ["Si", 0.3333, 0.6667, 0.225], ["Si", 0.3333, 0.1667, 0.225], ["Si", 0.5, 0.5, 0.225], ["Si", 0.6667, 0.8333, 0.225], ["Si", 0.5, 1.0, 0.225], ["Si", 0.6667, 0.3333, 0.225], ["Si", 0.8333, 0.6667, 0.225], ["Si", 0.8333, 0.1667, 0.225], ["C", 0.1667, 0.6667, 0.2391], ["C", 0.3333, 0.0, 0.2391], ["C", 0.1667, 0.1667, 0.2391], ["C", 0.3333, 0.5, 0.2391], ["C", 0.5, 0.8333, 0.2391], ["C", 0.5, 0.3333, 0.2391], ["C", 0.6667, 0.6667, 0.2391], ["C", 0.8333, 0.0, 0.2391], ["C", 0.6667, 0.1667, 0.2391], ["C", 0.8333, 0.5, 0.2391], ["C", 0.0, 0.8333, 0.2391], ["C", 0.0, 0.3333, 0.2391], ["H", 0.1667, 0.6667, 0.263], ["H", 0.3333, 0.0, 0.263], ["H", 0.1667, 0.1667, 0.263], ["H", 0.3333, 0.5, 0.263], ["H", 0.5, 0.8333, 0.263], ["H", 0.5, 0.3333, 0.263], ["H", 0.6667, 0.6667, 0.263], ["H", 0.8333, 0.0, 0.263], ["H", 0.6667, 0.1667, 0.263], ["H", 0.8333, 0.5, 0.263], ["H", 0.0, 0.8333, 0.263], ["H", 0.0, 0.3333, 0.263], ["O", 0.1884, 0.8362, 0.6477], ["O", 0.5053, 0.8377, 0.6943], ["O", 0.0537, 0.418, 0.9193], ["O", 0.9651, 0.9074, 0.9055], ["O", 0.5594, 0.7209, 0.76], ["Mg", 0.7704, 0.3286, 0.8751], ["Mg", 0.4067, 0.7909, 0.8306], ["Al", 0.6241, 0.4847, 0.8916], ["O", 0.9647, 0.3289, 0.6957], ["O", 0.6882, 0.3299, 0.6482], ["O", 0.8689, 0.1173, 0.9103], ["O", 0.603, 0.1465, 0.905], ["Al", 0.639, 0.6541, 0.8364], ["Al", 0.2404, 0.7857, 0.8756], ["O", 0.3452, 0.797, 0.745], ["Mg", 0.0091, 0.5095, 0.7807], ["O", 0.6671, 0.1508, 0.6946], ["Al", 0.1847, 0.3657, 0.7833], ["O", 0.7704, 0.0308, 0.7925], ["O", 0.6422, 0.4701, 0.7486], ["O", 0.3507, 0.5305, 0.9163], ["O", 0.0846, 0.786, 0.8645], ["O", 0.2393, 0.2719, 0.7003], ["Mg", 0.2972, 0.334, 0.875], ["O", 0.997, 0.8145, 0.6935], ["O", 0.3561, 0.4199, 0.7639], ["O", 0.3095, 0.6643, 0.9636], ["O", 0.3469, 0.2089, 0.9623], ["O", 0.4152, 0.9221, 0.8633], ["O", 0.4925, 0.5005, 0.9647], ["Al", 0.9299, 0.0494, 0.7757], ["Al", 0.1092, 0.4695, 0.8447], ["Al", 0.2678, 0.3996, 0.7276], ["Al", 0.6555, 0.3125, 0.7632], ["O", 0.583, 0.5185, 0.8074], ["Al", 0.8357, 0.8173, 0.6809], ["Mg", 0.9356, 0.6257, 0.8383], ["O", 0.804, 0.6315, 0.9642], ["Al", 0.532, 0.3438, 0.8259], ["O", 0.6773, 0.6554, 0.6965], ["O", 0.2547, 0.7414, 0.9135], ["Al", 0.8061, 0.3191, 0.6751], ["O", 0.8673, 0.1854, 0.9639], ["Al", 0.3336, 0.3587, 0.939], ["Mg", 0.7896, 0.9097, 0.9187], ["O", 0.831, 0.4908, 0.6956], ["Al", 0.1179, 0.0271, 0.9278], ["O", 0.0389, 0.0344, 0.8498], ["Al", 0.0557, 0.8448, 0.783], ["O", 0.1688, 0.2138, 0.9176], ["O", 0.7319, 0.1252, 0.8553], ["Mg", 0.6691, 0.1196, 0.8133], ["Al", 0.4512, 0.7367, 0.7288], ["O", 0.1524, 0.3375, 0.6498], ["Al", 0.5873, 0.0095, 0.8799], ["O", 0.1635, 0.688, 0.6937], ["Al", 0.9775, 0.867, 0.8679], ["Mg", 0.1643, 0.981, 0.6724], ["O", 0.4923, 0.931, 0.7977], ["Al", 0.2216, 0.8207, 0.7227], ["O", 0.637, 0.3958, 0.8585], ["O", 0.1241, 0.3282, 0.8595], ["O", 0.4708, 0.4769, 0.6507], ["O", 0.4553, 0.353, 0.9095], ["Al", 0.0192, 0.2502, 0.9328], ["O", 0.8147, 0.7214, 0.8511], ["O", 0.0118, 0.0049, 0.6499], ["Al", 0.9356, 0.2855, 0.7345], ["Al", 0.5053, 0.1425, 0.7074], ["O", 0.9948, 0.5126, 0.6497], ["Al", 0.1775, 0.1106, 0.8218], ["O", 0.657, 0.827, 0.6484], ["O", 0.6565, 0.6541, 0.914], ["O", 0.5177, 0.5605, 0.8669], ["O", 0.8181, 0.9713, 0.6902], ["O", 0.2098, 0.9834, 0.8039], ["Al", 0.655, 0.6493, 0.9522], ["O", 0.1432, 0.4734, 0.8051], ["O", 0.3649, 0.5659, 0.7093], ["Al", 0.5064, 0.6645, 0.8969], ["O", 0.5754, 0.7635, 0.8226], ["Al", 0.3792, 0.3153, 0.6735], ["O", 0.5961, 0.8566, 0.8962], ["O", 0.6829, 0.822, 0.9621], ["O", 0.0174, 0.0081, 0.9617], ["O", 0.501, 0.9767, 0.6486], ["O", 0.1026, 0.1842, 0.7946], ["Mg", 0.4615, 0.1853, 0.9263], ["Al", 0.8312, 0.4896, 0.9454], ["Mg", 0.3616, 0.9769, 0.7735], ["O", 0.3226, 0.1635, 0.6498], ["O", 0.9966, 0.6678, 0.7966], ["O", 0.5188, 0.3181, 0.697], ["O", 0.9855, 0.5195, 0.9649], ["Al", 0.3446, 0.8343, 0.6695], ["O", 0.9325, 0.1284, 0.7423], ["Al", 0.6706, 0.9903, 0.675], ["O", 0.1787, 0.346, 0.9634], ["Mg", 0.7004, 0.1374, 0.9398], ["Mg", 0.9924, 0.1621, 0.6761], ["O", 0.8389, 0.3494, 0.7578], ["Mg", 0.1515, 0.5006, 0.6744], ["Al", 0.9775, 0.6512, 0.6756], ["O", 0.1605, 0.8814, 0.7508], ["O", 0.683, 0.3266, 0.9624], ["O", 0.1218, 0.4028, 0.748], ["Al", 0.547, 0.5439, 0.7693], ["O", 0.9179, 0.8845, 0.7813], ["O", 0.819, 0.1591, 0.6496], ["Al", 0.6127, 0.8628, 0.7891], ["O", 0.6101, 0.2691, 0.8016], ["O", 0.3458, 0.2568, 0.8358], ["Al", 0.3009, 0.8807, 0.9404], ["O", 0.3366, 0.975, 0.697], ["Mg", 0.5108, 0.6595, 0.6735], ["Al", 0.6748, 0.4955, 0.7075], ["O", 0.1615, 0.8313, 0.9652], ["O", 0.272, 0.0065, 0.9195], ["O", 0.3307, 0.6704, 0.6495], ["O", 0.7727, 0.4727, 0.909], ["O", 0.9359, 0.4485, 0.8482], ["O", 0.4822, 0.9961, 0.9602], ["O", 0.5142, 0.1528, 0.7467], ["Al", 0.2139, 0.5692, 0.9304], ["O", 0.2465, 0.6463, 0.8548], ["Mg", 0.9415, 0.1491, 0.8663], ["O", 0.8524, 0.6826, 0.6494]]}, "definitions": "The barrier for holes is the channel's valence edge less the insulator's, and that for electrons is the insulator's conduction edge less the channel's. By our own rule, the glass's valence edge passes over one filled level for every 20 anions, which in oxides usually puts it 0.2 to 0.7 eV under the highest, and with nitrogen can put it further. Its conduction edge passes over up to as many empty levels that are spread over fewer than ten atoms.", "notes_on_the_results": {"known_limit": "Against 12 measured cases on GaN and SiC, ten of this method's conduction edges were within about 0.8 eV, as often high as low. MgO's was about 3 eV too low, and that of an oxide of Al and Ti 1.5 eV too high. So a change in the barrier for electrons between insulators was no better than predicting none. "}, "run_times": ["r²SCAN and HSE06 on the channel's crystal (8 atoms): 8 s on 16 vCPUs (Intel Xeon).", "melt, quench and vibrations of the glass with PET-MAD, 6 runs (127 atoms): 1,155 to 2,069 s each on 4 vCPUs (AMD EPYC, Intel Xeon).", "r²SCAN relaxation of the glass in the DFT code, 6 runs (127 atoms): 81 to 301 s each on 16 vCPUs (AMD EPYC, Intel Xeon).", "levels of the glass in the DFT code, once with HSE06 and twice with dielectric-dependent PBE0, 6 runs (127 atoms): 262 to 543 s each on 16 vCPUs (Intel Xeon).", "melt and quench of the insulator on the channel with PET-MAD, 10 runs (295 atoms): 669 to 1,123 s each on 16 vCPUs (AMD EPYC, Intel Xeon).", "r²SCAN relaxation of the stack in the DFT code, 10 runs (391 atoms): 143 to 225 s each on 16 vCPUs (AMD EPYC, Intel Xeon)."]}